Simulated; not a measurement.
{"property": "capture of carriers at a defect's level", "host": "monoclinic HfO₂", "formula": "HfO2", "space_group": "P2_1/c", "defect": "Mg on a site of Hf next to N on a site of O", "symbol": "Mg_Hf–N_O", "level": "(0/-1)", "lies_on": "site 2 of O's 2 kinds (3 Hf at a mean 2.08 Å in the crystal)", "method": "Every value is calculated by DFT, and not measured, in our plane-wave PAW DFT code. Each is under its method's name: the screened hybrid HSE06; DD-r²SCAN, which is r²SCAN with a share of 1/ε∞ = 0.22 of unscreened exact exchange; the middle-range hybrid HISS; or plain r²SCAN, whose gap is too narrow. The cell has 144 sites, on r²SCAN's lattice, with one mean-value k-point and smooth cutoffs centred on 510 eV (HSE06 and HISS) and 540 eV (DD-r²SCAN and r²SCAN). Each charge's start came from a search of many sites, shapes and spins in r²SCAN and HSE06, on an earlier build. HSE06 relaxed those starts. To find two states that a downhill path joins, one charge's structure is then given the other charge and relaxed. Each method relaxed both states at those spins, and followed each along the line through the minima, with closed shells kept unpolarised. Lower electronic states were searched for at both minima's structures, and not at the other points. The points take a looser SCF tolerance than the default, which moved a test's energy by under 0.2 meV. Where the carrier leaves its orbital on the defect, the difference of the two curves is extended as a straight line. Levels have Kumagai and Oba's correction (Phys. Rev. B 89, 195205), and count from that method's own band edges. The ions beyond the cell are added, as a second vibration that a point charge displaces, to the relaxation energies, Huang–Rhys factors, light, barriers and cross-sections. Cross-sections follow Alkauskas, Yan and Van de Walle (Phys. Rev. B 90, 075202), on each method's anharmonic curves. All take HSE06's electron–phonon coupling with the bands within 26 meV of the edge, uncorrected for the cell's charge, and a point charge's Sommerfeld factor at HSE06's harmonic mean mass. That analysis is by our own code. There is no spin–orbit coupling, dispersion term, vibrational entropy or narrowing of the gap by vibrations.", "lab_check": {"result": "This kind missed most of the marks that were set before it was compared with measurements. Only its levels passed. The figures are HSE06's, mostly for Si, Ge and GaN, and no gate oxide or silicon nitride was checked.", "levels": "Passed in HSE06 and DD-r²SCAN, and missed in the other two. 55 of 57 were found, and missed by 0.13 eV on average (10% of the gap), and by up to 0.67. DD-r²SCAN's missed by 0.13, HISS's by 0.18 and r²SCAN's by 0.28. Differences within a host missed by 0.14 eV, which is 90% of their mean size, though those over 0.2 eV had the right sign in 93% of pairs. The only three in oxides (Ga₂O₃ and ZnO) were all about 0.4 eV too shallow (34 to 71% of their depth). HSE06's gaps of GaN and AlN are 8% too narrow, and the other hybrids' 5 to 16% too wide. Oxides' gaps may be further off.", "relaxation_energies": "Missed. 20 were too large by 0.17 eV on average (53% of the measured mean), as an offset and not a factor, and the other hybrids' were larger still. In GaN about 0.07 eV of that comes from how the measured ones are defined. Changes within a host were good to 28%, and those over 0.1 eV had the right sign in 96% of pairs. Ten phonon energies were 37% too low, largely as they leave out the ions beyond the cell.", "light": "Missed. All 16 energies were too low, by 0.45 eV on average (17%; DD-r²SCAN's missed by 12% and HISS's by 11%) and by up to 1.3 in ZnO, though changes over 0.2 eV within a host all had the right sign. Ten widths in GaN were within 11% on average, but their order was unreliable.", "cross_sections": "Missed badly. 30 of 44 got a value. The 16 that release under three times their relaxation energy were off by a median factor of 10, and by up to 10⁵. The other 14 were off by a median factor of about 6,000, and by up to 10¹⁰ or more, nearly all too low, as were all 7 at attractive centres.", "barriers": "Missed. The cross-sections' own had a value for only 11, which missed by 0.02 eV on average, or as much as their size. Of the 16 classical barriers on the curves, 8 were under 0.1 eV, and the rest were 0.12 to 2.3 eV. So a high barrier or a small cross-section here doesn't show that the real capture is slow."}, "known_error": "A random sample, of 69 levels of 25 defects, was repeated in HSE06 in a cell about twice as large, at one k-point. In gaps over 2 eV the levels moved by 0.3% of the gap on average, the relaxation energies by 1.5% of their mean and the barriers by 5% of theirs. In narrower gaps those were 1.3%, 7% and 27%, the last mostly in a few cases. Cross-sections typically moved under twofold, but at worst by over 10⁵ (in Ge). By the later, fuller set of those repeats, about one in nine distances between the minima, and one in seven Huang–Rhys factors, moved by 10% or more. Searching 26 crossings in all coordinates changed their barriers by about 20% of their mean, and lowered 5 by over 0.1 eV. In a small cell, VASP's HSE06 repeated 172 sums of the two relaxation energies to 0.3% of their mean in the wider gaps, and to 0.5% in the narrower. In one more it ended in another electronic state, and was 55% higher. A barrier that rests on an extended curve is rough. Searching 61 defects again, with three times the random moves, found a lower state at 7 of their 183 stable charges (4%).", "definitions": "Q is the mass-weighted distance along the straight line from the higher charge's minimum (x = 0) to the lower's (x = 1). A charge's relaxation energy is its energy at the other's structure above its own minimum. Its phonon energy is from the cell's curvature along Q about that minimum, and its Huang–Rhys factor counts the phonons in its relaxation. A barrier on the curves is the least classical energy at which the two states meet, with the carrier at its band's edge. Tunnelling or a crossing off the line can make a real activation energy far lower, and a repulsive centre's field adds to it. Marcus's is (released − λ)²/4λ, for the mean relaxation energy λ, where the two are within twofold. A capture is inverted if it releases more than the final charge's relaxation energy. Light's energies are vertical ones, between the level and that band's edge. They're given where they lie in the gap and both charges keep the carrier on the defect, and don't show that it glows. A width is at half height, for a Gaussian. It takes one vibration along the line for all those in the cell, and so is narrower than they would give wherever soft and stiff ones both take part. A cross-section is for direct capture by many phonons alone, into one final structure, and is the coefficient over √(3kT/m), with the density-of-states mass. It leaves out capture through excited or hydrogen-like states, other vibrations, Auger capture and light, so a real one can be far larger. The carrier is taken to be in its band, though many oxides trap holes by themselves. A host's atom between the sites, with an empty site beside it, has sometimes just swung aside by about 1 Å, with its bonds whole. A small v is a vacancy.", "notes_with_values_in_HSE06_unless_they_name_another_method": ["In this host HSE06 traps a hole with no defect, about 0.11 eV from its band's edge. So a defect binds one only by as much as its level is deeper than that.", "Some of these results are doubtful; see the notes after them."], "band_gap_eV": {"HSE06": 5.72, "DD-r²SCAN": 6.58, "HISS": 6.58, "r²SCAN": 4.59}, "level_above_valence_band_eV": {"HSE06": 2.35, "DD-r²SCAN": 2.86, "HISS": 3.02, "r²SCAN": 1.55}, "distance_between_the_minima_u½Å": {"HSE06": 5.03, "DD-r²SCAN": 4.96, "HISS": 4.95, "r²SCAN": 4.92}, "longest_move_of_an_atom_Å": {"HSE06": 0.45, "DD-r²SCAN": 0.44, "HISS": 0.43, "r²SCAN": 0.45}, "part_of_each_relaxation_energy_from_ions_beyond_the_cell_eV": 0.28, "states": [{"charge": 0, "net_spin_μB": 1, "structure_in_HSE06": "One Mg lies on a 7-fold site of Hf, with 6 O at 2.04 to 2.30 Å. One N lies 0.94 Å from a 3-fold site of O, with 1 O at 1.38 Å and 2 Hf at 2.13 to 2.24 Å. Those two atoms are 3.17 Å apart.", "relaxation_is_a_rough_one_from_an_extended_curve_in": "r²SCAN", "relaxation_energy_eV": {"HSE06": 1.75, "DD-r²SCAN": 1.8, "HISS": 1.87, "r²SCAN": 1.56}, "phonon_energy_meV": {"HSE06": 22, "DD-r²SCAN": 22, "HISS": 23, "r²SCAN": 21}, "Huang_Rhys_factor": {"HSE06": 70.0, "DD-r²SCAN": 71.0, "HISS": 73.0, "r²SCAN": 63.0}}, {"charge": -1, "net_spin_μB": 0, "structure_in_HSE06": "One Mg lies on a 7-fold site of Hf, with 6 O at 2.02 to 2.35 Å. One N lies between the sites, with 1 O at 1.50 Å and 3 Hf at 2.12 to 2.42 Å. A 3-fold site of O is empty, 2.32 Å from the Mg and 1.29 Å from the N. Those two atoms are 3.41 Å apart.", "relaxation_energy_eV": {"HSE06": 1.41, "DD-r²SCAN": 1.45, "HISS": 1.47, "r²SCAN": 1.35}, "phonon_energy_meV": {"HSE06": 24, "DD-r²SCAN": 24, "HISS": 24, "r²SCAN": 24}, "Huang_Rhys_factor": {"HSE06": 50.0, "DD-r²SCAN": 51.0, "HISS": 52.0, "r²SCAN": 49.0}}], "electron_capture": {"reaction": "Mg_Hf–N_O(0) + e⁻ → Mg_Hf–N_O(-1)", "centre": "neutral", "energy_released_eV": {"HSE06": 3.37, "DD-r²SCAN": 3.72, "HISS": 3.56, "r²SCAN": 3.03}, "Marcus's_barrier_eV": {"HSE06": 0.51, "DD-r²SCAN": 0.68, "HISS": 0.53, "r²SCAN": 0.43}, "emitted_light_eV": {"HSE06": 1.96, "DD-r²SCAN": 2.27, "HISS": 2.09, "r²SCAN": 1.68}, "its_width_at_0_K_eV": {"HSE06": 0.46, "DD-r²SCAN": 0.47, "HISS": 0.47, "r²SCAN": 0.45}, "absorbed_light_that_frees_the_carrier_eV": {"HSE06": 5.12, "DD-r²SCAN": 5.52, "HISS": 5.43}, "direct_multiphonon_cross_section_at_300_K_cm²": {"HSE06": 3.9e-24, "DD-r²SCAN": "under 1e-24", "HISS": "under 1e-24", "r²SCAN": 7.7e-22}, "in_HSE06": {"coupling_eV_per_u½Å": 0.038, "coupling_taken_at": "Mg_Hf–N_O(-1)", "Sommerfeld_factor_at_300_K": 1.0, "coefficient_at_300_K_cm³_per_s": 3.7e-17, "cross_section_cm²": {"150 K": "under 1e-24", "450 K": 6.5e-23}, "its_activation_energy_near_300_K_eV": 0.15}}, "hole_capture": {"reaction": "Mg_Hf–N_O(-1) + h⁺ → Mg_Hf–N_O(0)", "centre": "attractive", "energy_released_eV": {"HSE06": 2.35, "DD-r²SCAN": 2.86, "HISS": 3.02, "r²SCAN": 1.55}, "barrier_rests_on_an_extended_curve_in": "HSE06, DD-r²SCAN, HISS and r²SCAN", "barrier_on_the_curves_eV": {"HSE06": 0.06, "r²SCAN": 0.0}, "Marcus's_barrier_eV": {"HSE06": 0.09, "DD-r²SCAN": 0.24, "HISS": 0.27, "r²SCAN": 0.0}, "emitted_light_eV": {"HSE06": 0.6, "DD-r²SCAN": 1.06, "HISS": 1.14}, "its_width_at_0_K_eV": {"DD-r²SCAN": 0.56, "HISS": 0.58}, "absorbed_light_that_frees_the_carrier_eV": {"HSE06": 3.76, "DD-r²SCAN": 4.31, "HISS": 4.48, "r²SCAN": 2.9}, "doubts_on_the_cross_section": "An attractive centre often captures much faster through its hydrogen-like states.", "direct_multiphonon_cross_section_at_300_K_cm²": {"HSE06": 3.7e-16, "DD-r²SCAN": 1.3e-17, "HISS": 8.4e-18, "r²SCAN": 2.2e-15}, "its_range_among_the_hybrids_in_decades": 1.6, "in_HSE06": {"coupling_eV_per_u½Å": 0.0013, "coupling_taken_at": "Mg_Hf–N_O(0)", "Sommerfeld_factor_at_300_K": 15.0, "coefficient_at_300_K_cm³_per_s": 2.5e-09, "cross_section_cm²": {"150 K": 4.1e-16, "450 K": 3.5e-16}, "its_activation_energy_near_300_K_eV": 0.0}}, "agreement_between_methods": {"the_level_lies": {"in the gap's lower half": "HSE06, DD-r²SCAN, HISS and r²SCAN"}, "the_lower_barrier_on_the_curves_is": {"the hole's": "HSE06, DD-r²SCAN, HISS and r²SCAN"}, "the_electron's_capture_is": {"inverted": "HSE06, DD-r²SCAN, HISS and r²SCAN"}, "the_hole's_capture_is": {"inverted": "HSE06, DD-r²SCAN and HISS", "not inverted": "r²SCAN"}, "range_of_λ_among_the_hybrids_as_percent_of_its_mean": 6}, "atoms_in_HSE06": {"orbital_that_takes_the_carrier": "By Löwdin's projections at x = 0.5 and one k-point, which can make like atoms differ, it has 64% on N1 (mostly p) and 9% on O1 (mostly p), and 1% on the half of the atoms that is furthest from the defect.", "bonds_and_near_distances_that_change_most_Å_from_0_to_-1": ["Hf3–N1 3.052 → 2.421", "Hf3–O1 2.260 → 2.111", "O11–Hf3 2.103 → 2.246", "O1–N1 1.379 → 1.500", "Hf4–O1 2.237 → 2.120", "O1–Hf1 2.298 → 2.188"], "columns": "atom | place at x = 0, in Å from the defect's middle | move to x = 1, in Å | moments at x = 0 and 1, in μB | Bader charges likewise", "nearest_atoms": ["Mg1 | -0.37 -0.39 -1.49 | -0.02 0.03 -0.02 | 0.00 0.00 | 1.77 1.76", "N1 | 0.37 0.39 1.49 | -0.24 -0.21 0.32 | 0.68 0.00 | -0.50 -0.97", "O1 | 0.22 0.84 2.79 | -0.10 0.27 0.21 | 0.13 0.00 | -0.91 -1.00", "O2 | 1.35 -1.32 -0.92 | -0.04 0.06 0.02 | 0.00 0.00 | -1.40 -1.41", "O4 | 0.76 1.23 -2.01 | 0.01 0.03 -0.01 | 0.00 0.00 | -1.41 -1.41", "Hf1 | -0.96 2.02 1.21 | 0.06 -0.08 0.04 | 0.02 0.00 | 2.69 2.68", "Hf2 | 2.17 -0.78 0.87 | -0.16 0.06 0.07 | 0.02 0.00 | 2.74 2.73", "O5 | -1.84 0.86 -0.31 | 0.05 -0.03 -0.01 | 0.00 0.00 | -1.44 -1.46", "O6 | -1.59 0.80 -3.04 | 0.01 0.00 -0.01 | 0.00 0.00 | -1.42 -1.43", "O7 | -1.49 -1.88 -0.14 | -0.01 -0.02 0.00 | 0.00 0.00 | -1.42 -1.41", "O9 | 2.83 0.76 2.24 | -0.03 0.03 0.02 | 0.01 0.00 | -1.39 -1.40", "O10 | 0.93 -2.25 1.56 | 0.04 -0.12 -0.05 | 0.03 0.00 | -1.35 -1.35", "Hf3 | -1.32 -0.38 3.92 | 0.11 0.02 -0.16 | 0.01 0.00 | 2.77 2.75", "Hf4 | 1.76 2.33 3.42 | 0.01 0.02 0.01 | 0.02 0.00 | 2.75 2.75", "O11 | -2.32 -1.81 5.08 | 0.01 -0.01 -0.03 | 0.00 0.00 | -1.40 -1.41"]}, "curves_in_HSE06": {"columns": "x | Q in u½Å | the cell's energy in eV above its own minimum, of Mg_Hf–N_O(0) | of Mg_Hf–N_O(-1). Brackets mark a point that the curve leaves out, as one charge's electrons are changing their state there or before it, and a dash one that wasn't obtained.", "points": ["-1.29 | -6.48 | 2.612 | 5.366", "-0.96 | -4.83 | 1.412 | 3.875", "-0.64 | -3.21 | 0.608 | 2.716", "-0.31 | -1.57 | 0.142 | 1.805", "0.00 | 0.00 | 0.000 | 1.128", "0.25 | 1.26 | 0.090 | 0.690", "0.50 | 2.52 | 0.361 | 0.340", "0.75 | 3.77 | 0.817 | 0.095", "1.00 | 5.03 | 1.464 | 0.000", "1.31 | 6.60 | (2.281) | 0.203", "1.52 | 7.66 | – | 0.648", "1.73 | 8.69 | – | 1.459", "1.91 | 9.63 | – | 2.669"]}, "host_crystal": {"primitive_cell_Å": ["5.1136 0.0000 -0.0068", "0.0000 5.1816 0.0000", "-0.8647 0.0000 5.2237"], "supercell_matrix": [[-1, 2, -1], [1, 2, 1], [2, -1, -1]], "nearest_image_Å": 12.4, "means_over_directions_in_r²SCAN": {"optical_permittivity": 4.55, "static_permittivity": 17.6, "mean_longitudinal_optical_phonon_meV": 83}, "masses_of_one_band_and_valley_in_HSE06": {"electron": {"density_of_states": 1.6, "harmonic_mean": 1.3}, "hole": {"density_of_states": 3.1, "harmonic_mean": 2.7}}}, "notes_on_the_results": {"notes_with_values_in_HSE06_unless_they_name_another_method": ["This Mg_Hf–N_O(0) lies 0.34 eV above the lowest that was found at that charge, and so is metastable. The level between the two charges' lowest states is at 2.69 eV from the valence band's edge.", "In Mg_Hf–N_O(-1), N has left its site.", "Mg_Hf–N_O(-1) is never the lowest charge (a negative U), by at least 0.10 eV: 0 and -3 are equal at 2.59 eV from the valence band's edge, though their lowest states and its own aren't all on one kind of site."]}, "run_times": ["HSE06 relaxation and search for lower electronic states in our DFT code, 4 runs (144 atoms): 33 to 39 s each on one H100.", "HSE06 in our DFT code: both charges' relaxations, the points of both curves, and the searches for lower electronic states (144 atoms): 238 s on one H100.", "HSE06 relaxation of the perfect supercell, and band edges in the primitive cell, in our DFT code (144 atoms): 19 s on one H200.", "HSE06 electron–phonon couplings with the band edges in our DFT code (144 atoms): 163 s on one H100.", "DD-r²SCAN in our DFT code: both charges' relaxations, the points of both curves, and the searches for lower electronic states (144 atoms): 309 s on one H100.", "DD-r²SCAN relaxation of the perfect supercell, and band edges in the primitive cell, in our DFT code (144 atoms): 17 s on one H200.", "HISS in our DFT code: both charges' relaxations, the points of both curves, and the searches for lower electronic states (144 atoms): 315 s on one H100.", "HISS relaxation of the perfect supercell, and band edges in the primitive cell, in our DFT code (144 atoms): 49 s on one H200.", "r²SCAN in our DFT code: both charges' relaxations, the points of both curves, and the searches for lower electronic states (144 atoms): 1,107 s on 32 vCPUs (Intel Xeon 6975P-C).", "r²SCAN relaxation of the perfect supercell, and band edges in the primitive cell, in our DFT code (144 atoms): 20 s on 32 vCPUs (AMD EPYC)."]}